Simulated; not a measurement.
{"formula": "TiV3Te8", "space_group": "R-3m", "property": "relaxed structure and formation energy", "method": {"name": "r²SCAN+rVV10", "program": "dft", "known_error": "On layered crystals in our tests, it missed measured formation enthalpies by 0.08 eV per atom and volumes by 1.9% on average. Its competing phases and elements may have used any of our builds. Put on one zero, their energies agreed within 0.13 meV per atom in nine of ten, but about one magnetic run in fifty ended in another state."}, "notes": ["A learned potential took the relaxation's first steps, and DFT finished it. No distortion of lower symmetry was looked for, except any that an order of spins or orbitals brings, so the crystal may be unstable against one.", "The values with spin–orbit coupling rest on a further run, with no atom moved and the spins started along c. All the others leave it out.", "The hull is built from a list of measured and predicted phases of these elements, in the same method. Most of those were relaxed by a learned potential and then loosely by DFT, which in a few left the potential's cell as it was.", "In our tests the cohesive energies of 22 transition metals missed by 0.4 eV per atom on average, and a compound carries its elements' errors in proportion.", "The states at the Fermi level are averaged over about 0.1 eV.", "A label such as Te1 counts that element's sites, in the structure's order.", "The formation energy is relative to ω-Ti (lower in r²SCAN+rVV10 than its usual form), bcc V and trigonal Te.", "r²SCAN+rVV10 can give a metal moments that are too large, or that the real one lacks, and can choose the wrong order."], "caution": "Some of these results are doubtful; see the notes after them.", "structure": {"cell": {"a": 7.338, "c": 20.821}, "sites": [["Ti", "3a", 0, 0, 0], ["V", "9e", 0.5, 0, 0], ["Te", "6c", 0, 0, 0.2517], ["Te", "18h", 0.1658, 0.8342, 0.5837]], "relaxed_in": "r²SCAN+rVV10", "before_relaxation": {"source": "a calculated one from the Alexandria database", "space_group": "C2/m", "cell": {"a": 12.627, "b": 7.31, "c": 8.481, "beta": 120.4}, "sites": [["Ti", "2a", 0, 0, 0], ["V", "2b", 0, 0.5, 0], ["V", "4e", 0.25, 0.25, 0], ["Te", "4i", 0.2498, 0, 0.2391], ["Te", "4i", 0.2536, 0, 0.7657], ["Te", "8j", 0.0028, 0.2526, 0.7609]]}}, "values": {"formation_energy_eV_per_atom": -0.539, "energy_above_hull_meV_per_atom": 78, "cohesive_energy_eV_per_atom": 3.85, "band_gap_eV": 0.0, "states_at_fermi_level_per_eV_per_atom": 0.36, "unenhanced_sommerfeld_coefficient_mJ_per_K2_per_mol_of_atoms": 0.85, "density_g_per_cm3": 6.27, "volume_Å3_per_atom": 26.97, "magnetic_order": "ferromagnetic", "kind_of_order_is_decided_in_this_method": false, "net_moment_μB_per_formula_unit": 4.17, "formation_energy_with_spin_orbit_eV_per_atom": -0.537, "band_gap_with_spin_orbit_eV": 0.0, "states_at_fermi_level_with_spin_orbit_per_eV_per_atom": 0.33, "dimensions_of_bonding": 2, "is_polar": false, "nearest_neighbours_Å": {"V–Te": 2.72, "Ti–Te": 2.74}, "neighbours": {"Ti": "6 Te at 2.74 Å [TiTe₆ octahedron, angles 85 to 95°]", "V": "6 Te (2 at 2.72 and 4 at 2.73 Å) [VTe₆ octahedron, angles 84 to 96°]", "Te1": "3 V at 2.72 Å", "Te2": "2 V at 2.73 Å and 1 Ti at 2.74 Å"}, "shortest_distances_of_other_pairs_Å": {"Ti–V": 3.67, "V–V": 3.67}, "lowest_mixture_of_other_formulas": [{"formula": "VTe2", "space_group": "Pa-3", "share_of_atoms": 0.75, "formation_energy_eV_per_atom": -0.547, "structure_is_by_analogy": true}, {"formula": "TiTe2", "space_group": "P-3m1", "share_of_atoms": 0.25, "formation_energy_eV_per_atom": -0.83, "structure_is_from": "the Materials Project"}], "energy_above_that_mixture_meV_per_atom": 78}, "notes_on_the_results": {"notes": ["The crystal's relaxation began in space group C2/m with 12 atoms in the primitive cell, and ended within 0.03 Å of the higher symmetry of space group R-3m.", "Through its 6 Te, Ti shares edges with 6 V. Through its 6 Te, V shares edges with 2 Ti and 4 V.", "The strongest bonds, judged by their lengths, form layers, and the shortest contact between those is Te–Te at 4.07 Å.", "No other structure of this formula was found to lie lower.", "The magnetic order is undecided, since the lowest states are too close to rank with confidence."]}, "run_times": {"relaxation_and_ground_state": ["The learned potential PET-OMat, first guess at the structure, which DFT may not use (12 atoms): 7 s on 4 vCPUs (AMD EPYC).", "r²SCAN+rVV10 single point (12 atoms, 30 k-points, spin-polarised): 18 s on 4 vCPUs (AMD EPYC).", "r²SCAN+rVV10 single point, 9 runs (light settings): from 10 s (12 atoms, 120 k-points) to 72 s (24 atoms, 64 k-points, spin-polarised) on 16 vCPUs (AMD EPYC), summing to 4.4 min.", "r²SCAN+rVV10 relaxation, 5 runs (spin-polarised): from 41 s (12 atoms, 120 k-points, 9 steps) to 3.1 min (24 atoms, 60 k-points, 10 steps) on 16 vCPUs (AMD EPYC), summing to 7.3 min.", "r²SCAN+rVV10 single point with band energies (12 atoms, 288 k-points, bands at 213 k-points, spin-polarised): 72 s on 16 vCPUs (AMD EPYC).", "r²SCAN+rVV10 single point with density of states (12 atoms, 60 k-points, 480-point k-mesh for the density of states, spin-polarised): 26 s on 16 vCPUs (AMD EPYC).", "r²SCAN+rVV10+SOC single point with density of states (12 atoms, 60 k-points, 480-point k-mesh for the density of states): 89 s on 16 vCPUs (AMD EPYC).", "Together these used 4.0 vCPU-hours."]}}